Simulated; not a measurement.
{"material": "I4₁/amd WB(001) on Immm CsS(011)", "family": "metals on semiconductors and insulators", "design": {"substrate": "CsS", "film": "WB", "fit": 1}, "method": "One abrupt interface between two stoichiometric slabs in vacuum, at 0 K, with the film strained to the substrate. Indices are on the axes of each space group's standard setting. Each crystal was relaxed beforehand in r²SCAN+rVV10 in VASP. The learned potential PET-MAD ranked its faces and endings, and with D3 chose the arrangement, and but for magnetic metals and some other magnets set the film's thinning and inner displacements and each slab's far face, which DFT holds as they are. r²SCAN+rVV10 in our DFT code (PAW, 480 eV, dipole correction) relaxed up to 6 Å on each side of the interface, and the same atoms of each slab alone, for up to three pairs of endings. The values are those of the pair with the highest work of separation less the cost of its two cuts, which is the potential's less what the bare slabs gain in DFT. Band edges are those of the unstrained bulk crystals in HSE06, plus any spin–orbit shift from r²SCAN in VASP, lined up by the atoms' potentials in each slab's middle, and followed to the interface along any field there.", "check_against_measurements": {"summary": "The barriers were compared with published measurements on 249 pairs, whatever face was measured and with a pair's two barriers related by its measured gap, and were 0.45 eV off for electrons and 0.53 for holes (root mean square), with the largest misses on wide gaps. Their differences between two substrates under one metal beat predicting none, though for electrons only narrowly without the gaps of over 5 eV, but those between two metals on one substrate didn't: they were 0.44 eV off against 0.38, though 70% of those measured at 0.2 eV or more had the right sign. The works were compared with those of 62 pairs, mostly from liquid drops on ceramics or glass and then raised by 28% (the median by which the solid metals' calculated surface energies exceed their liquids' measured surface tensions), and were 0.76 J/m² too high on average, most of all on nitrides, SiC and diamond, and their differences were worse than predicting none (1.04 against 0.54 J/m²). The dipole is unchecked. Where two metals' barriers were calculated to differ by 0.65 eV or more, the measured difference was typically a third of that, so a ranking of metals is the calculation's, and may not hold in real contacts. The 25 electron barriers that were calculated at 0.6 eV or less, with 1.5 eV or more for holes, were 0.5 eV too low on average. About a fifth of the library was added after this comparison: most of its magnets, ordered alloys and semimetals, every crystal of over 24 atoms, and those with Pr, Nd or a noble gas. Eleven electron barriers with those metals, seven of them Cr's, were then 0.77 eV off, or 0.43 without Cr on BN, which was 2.2 eV too low. Three more were stopped unfinished.", "properties": {"electron barrier": {"bar": "missed, with an error in a change of substrate of 0.63 eV, against a bar of 0.40 and 1.31 for predicting no change", "least_change_taken_as_resolved": "0.65 eV"}, "hole barrier": {"bar": "missed, with an error in a change of substrate of 0.80 eV, against a bar of 0.40 and 1.71 for predicting no change", "least_change_taken_as_resolved": "0.8 eV"}}, "failed": {"a barrier's change between two metals on one substrate": "an error of 0.44 eV, against a bar of 0.40 and 0.38 for predicting no change", "work of separation": "an error in a change of 1.04 J/m², against a bar of 0.45 and 0.54 for predicting no change"}}, "known_limit": "Against measurements of liquid metals on crystals with a gap, this method's works of separation did worse than predicting no change. They are those of ideal, clean faces, and can be many times the measured ones, above all on diamond, SiC and nitrides. Our DFT code often warns that a k-mesh, which is shifted off Γ, lacks the crystal's symmetry. For 107 bulk crystals with that warning, the HSE06 gaps were within 0.1 eV of VASP's. Its effect on the slabs is untested.", "warnings": ["Nothing tests whether the two crystals would react, or whether this interface could be grown. Other faces, endings or oxygen contents can give very different values."], "caution": "Some of these results are doubtful; see the notes after them.", "substrate": {"formula": "CsS", "space_group": "Immm", "lattice_lengths_A": [5.132, 7.331, 8.886], "face": "(011)", "cells_in_the_ending": 1, "outer_planes_before_relaxing": "Cs, S at 0.5 Å, S at 2.1 Å, Cs at 2.7 Å", "hse06_gap_eV": 2.7, "r2scan_rvv10_gap_without_spin_orbit_coupling_eV": 1.91, "spin_orbit_coupling_included": true, "bare_ionisation_energy_eV": 3.28, "bare_electron_affinity_eV": 0.58}, "film": {"formula": "WB", "space_group": "I4_1/amd", "lattice_lengths_A": [3.123, 3.123, 16.836], "face": "(001)", "cells_in_the_ending": 1, "outer_planes_before_relaxing": "B, W at 0.7 Å, W at 2.5 Å", "note": "The lattice lengths are the unstrained crystal's, and the bare levels the strained film's.", "bare_work_function_eV": 4.64}, "fit": "9 cells of WB(001) on 3 of CsS(011), with [3-10] along [31-1], in 88.7 Å² and 156 atoms; the film is strained by +3.9% and −2.8% in the plane and −0.2% along its normal", "values": {"electron_barrier_eV": 2.16, "hole_barrier_eV": 0.54, "work_of_separation_J_per_m2": 0.39, "shortest_distance_across_A": 3.56, "interface_dipole_eV": 1.89}, "standard_errors": {}, "definitions": {"electron_barrier_eV": "The substrate's conduction edge less the Fermi level.", "hole_barrier_eV": "The Fermi level less the substrate's valence edge.", "work_of_separation_J_per_m2": "The energy to part the interface into two relaxed slabs, with the film still strained.", "shortest_distance_across_A": "The shortest distance between an atom of the substrate and one of the film.", "interface_dipole_eV": "How far joining raises the film's levels against the substrate's, from where a common vacuum level puts them."}, "search": ["the learned potential PET-MAD, with D3's dispersion, relaxed 32 placings, and has a work of separation of 0.44 J/m² for this one", "CsS ends, before relaxing and in one cell of its face, in Cs, S at 0.5 Å, S at 2.1 Å, Cs at 2.7 Å", "WB ends, before relaxing and in one cell of its face, in B, W at 0.7 Å, W at 2.5 Å"], "other_endings": [], "bonding": "shortest distance across 3.56 Å (B–Cs, the film's atom first); contacts within 1.17 times their covalent radii and 0.7 Å of both atoms' shortest: B–Cs 6.8 per nm² at 3.56–3.74 Å, W–Cs 4.5 per nm² at 3.59–4.12 Å", "structure": {"cell_A": [[-7.698, -5.76, 0.0], [7.698, -5.76, 0.0], [0.0, 0.0, 48.0]], "symbols": "Cs S S Cs Cs S S Cs Cs S S Cs Cs S S Cs Cs S S Cs Cs S S Cs Cs S S Cs Cs S S Cs Cs S S Cs Cs S S Cs Cs S S Cs Cs S S Cs B W W B B W W B B W W B B W W B B W W B B W W B B W W B B W W B B W W B B W W B B W W B B W W B B W W B B W W B B W W B B W W B B W W B B W W B B W W B B W W B B W W B B W W B B W W B B W W B B W W B B W W B B W W B", "substrate_atoms": 48, "positions_from_the_learned_potential_A": [[-2.57, -3.21, 6.98], [-0.01, -5.46, 7.48], [-0.01, -4.13, 9.13], [-0.01, -0.65, 9.63], [0.0, -4.29, 12.63], [0.0, -0.81, 13.15], [-2.57, -5.23, 14.77], [5.13, -7.52, 15.29], [-2.57, -5.38, 18.28], [5.13, -7.67, 18.8], [5.13, -6.33, 20.42], [0.0, -2.85, 20.94], [5.16, -6.6, 24.01], [0.03, -3.13, 24.4], [0.02, -1.84, 26.05], [-2.54, -4.06, 26.6], [2.56, -3.21, 6.98], [5.12, -5.46, 7.48], [5.12, -4.13, 9.13], [-2.57, -6.41, 9.63], [5.13, -4.29, 12.63], [-2.57, -6.57, 13.15], [2.57, -5.23, 14.77], [-5.13, -7.52, 15.29], [2.57, -5.38, 18.28], [-5.13, -7.67, 18.8], [-5.13, -6.33, 20.42], [-2.57, -8.61, 20.94], [-5.14, -6.59, 24.0], [-2.58, -8.88, 24.39], [-2.59, -7.56, 26.02], [2.59, -4.06, 26.65], [-0.0, -8.97, 6.98], [-5.14, -5.46, 7.48], [-5.14, -4.13, 9.13], [2.56, -6.41, 9.63], [-5.13, -4.29, 12.63], [2.57, -6.57, 13.15], [0.0, -10.99, 14.77], [0.0, -7.52, 15.29], [-0.0, -11.14, 18.28], [-0.0, -7.67, 18.8], [0.0, -6.33, 20.42], [2.57, -8.61, 20.94], [0.01, -6.59, 24.01], [2.57, -8.88, 24.37], [2.6, -7.6, 26.02], [-0.02, -9.77, 26.63], [4.89, -3.94, 41.02], [2.75, -4.26, 40.53], [4.89, -3.94, 38.72], [5.32, -6.18, 38.08], [4.03, -5.22, 36.99], [1.9, -5.54, 36.31], [4.03, -5.22, 34.55], [6.17, -4.91, 33.84], [5.32, -6.19, 32.77], [3.18, -6.5, 32.14], [5.31, -6.18, 30.32], [3.18, -6.5, 29.83], [-1.1, -7.14, 41.02], [-3.24, -7.46, 40.53], [-1.1, -7.14, 38.72], [-0.67, -9.38, 38.08], [-1.95, -8.42, 36.99], [3.61, -2.98, 36.31], [-1.96, -8.42, 34.55], [0.18, -8.1, 33.84], [-0.67, -9.38, 32.78], [4.89, -3.95, 32.13], [-0.67, -9.38, 30.34], [4.89, -3.95, 29.83], [0.61, -4.58, 41.02], [-1.53, -4.9, 40.53], [0.61, -4.58, 38.72], [1.04, -6.82, 38.08], [-0.24, -5.86, 36.99], [-2.38, -6.18, 36.31], [-0.24, -5.86, 34.54], [1.89, -5.54, 33.84], [1.04, -6.82, 32.77], [-1.1, -7.14, 32.13], [1.04, -6.82, 30.32], [-1.09, -7.15, 29.83], [7.45, -5.86, 41.02], [5.32, -6.18, 40.53], [7.46, -5.86, 38.72], [0.18, -2.34, 38.08], [-1.1, -1.38, 36.99], [4.46, -7.46, 36.31], [-1.1, -1.39, 34.54], [1.04, -1.06, 33.84], [0.18, -2.34, 32.76], [-1.95, -2.67, 32.13], [0.18, -2.34, 30.29], [-1.96, -2.66, 29.83], [1.47, -9.06, 41.02], [-0.67, -9.38, 40.53], [1.47, -9.06, 38.72], [-5.8, -5.54, 38.08], [0.61, -10.34, 36.99], [6.17, -4.9, 36.31], [0.61, -10.34, 34.55], [-4.95, -4.26, 33.84], [-5.8, -5.55, 32.77], [7.46, -5.86, 32.13], [-5.8, -5.54, 30.32], [7.45, -5.86, 29.83], [3.18, -6.5, 41.02], [1.04, -6.82, 40.53], [3.18, -6.5, 38.72], [3.61, -8.74, 38.08], [2.32, -7.78, 36.99], [0.19, -8.1, 36.31], [2.32, -7.78, 34.55], [4.46, -7.46, 33.84], [3.61, -8.74, 32.77], [1.47, -9.07, 32.14], [3.6, -8.74, 30.32], [1.47, -9.06, 29.83], [2.32, -2.02, 41.02], [0.18, -2.34, 40.53], [2.32, -2.02, 38.72], [2.75, -4.26, 38.08], [1.47, -3.3, 36.99], [-0.67, -3.62, 36.31], [1.46, -3.3, 34.54], [3.6, -2.98, 33.84], [2.75, -4.26, 32.78], [0.61, -4.58, 32.13], [2.75, -4.26, 30.34], [0.61, -4.59, 29.82], [-3.66, -5.22, 41.02], [-5.8, -5.54, 40.53], [-3.66, -5.22, 38.72], [-3.24, -7.46, 38.08], [-4.52, -6.5, 36.99], [1.04, -1.06, 36.31], [-4.52, -6.51, 34.54], [-2.38, -6.18, 33.84], [-3.24, -7.46, 32.77], [2.32, -2.03, 32.13], [-3.23, -7.47, 30.3], [2.33, -2.03, 29.83], [-1.95, -2.66, 41.02], [3.6, -8.74, 40.53], [-1.95, -2.66, 38.72], [-1.53, -4.9, 38.08], [-2.81, -3.94, 36.99], [-4.95, -4.26, 36.31], [-2.81, -3.95, 34.54], [-0.67, -3.62, 33.84], [-1.53, -4.9, 32.77], [-3.66, -5.23, 32.13], [-1.52, -4.91, 30.32], [-3.66, -5.23, 29.83]], "relaxed_positions_A": [[-2.57, -3.21, 6.98], [-0.01, -5.46, 7.48], [-0.01, -4.13, 9.13], [-0.01, -0.65, 9.63], [0.0, -4.29, 12.63], [0.0, -0.81, 13.15], [-2.57, -5.23, 14.77], [5.13, -7.52, 15.29], [-2.57, -5.38, 18.28], [5.13, -7.67, 18.8], [5.13, -6.33, 20.42], [0.0, -2.85, 20.94], [5.16, -6.56, 24.05], [0.05, -3.04, 24.61], [0.02, -1.78, 26.29], [-2.53, -4.09, 26.6], [2.56, -3.21, 6.98], [5.12, -5.46, 7.48], [5.12, -4.13, 9.13], [-2.57, -6.41, 9.63], [5.13, -4.29, 12.63], [-2.57, -6.57, 13.15], [2.57, -5.23, 14.77], [-5.13, -7.52, 15.29], [2.57, -5.38, 18.28], [-5.13, -7.67, 18.8], [-5.13, -6.33, 20.42], [-2.57, -8.61, 20.94], [-5.14, -6.53, 24.02], [-2.59, -8.84, 24.47], [-2.57, -7.5, 26.09], [2.61, -4.04, 26.69], [-0.0, -8.97, 6.98], [-5.14, -5.46, 7.48], [-5.14, -4.13, 9.13], [2.56, -6.41, 9.63], [-5.13, -4.29, 12.63], [2.57, -6.57, 13.15], [0.0, -10.99, 14.77], [0.0, -7.52, 15.29], [0.0, -11.14, 18.28], [0.0, -7.67, 18.8], [0.0, -6.33, 20.42], [2.57, -8.61, 20.94], [0.02, -6.54, 24.02], [2.57, -8.81, 24.5], [2.6, -7.59, 26.2], [-0.03, -9.75, 26.63], [4.89, -3.95, 40.96], [2.75, -4.27, 40.47], [4.89, -3.95, 38.65], [5.31, -6.19, 38.02], [4.03, -5.23, 36.93], [1.89, -5.55, 36.25], [4.03, -5.23, 34.48], [6.17, -4.91, 33.79], [5.32, -6.19, 32.73], [3.18, -6.51, 32.08], [5.32, -6.19, 30.25], [3.18, -6.5, 29.8], [-1.1, -7.15, 40.96], [-3.24, -7.47, 40.47], [-1.1, -7.15, 38.65], [-0.67, -9.39, 38.02], [-1.95, -8.43, 36.93], [3.61, -2.99, 36.25], [-1.95, -8.43, 34.48], [0.18, -8.1, 33.79], [-0.67, -9.39, 32.73], [4.89, -3.94, 32.08], [-0.68, -9.38, 30.27], [4.89, -3.95, 29.8], [0.61, -4.59, 40.96], [-1.53, -4.91, 40.47], [0.61, -4.59, 38.65], [1.04, -6.83, 38.02], [-0.24, -5.87, 36.93], [-2.38, -6.19, 36.25], [-0.25, -5.86, 34.48], [1.89, -5.55, 33.79], [1.04, -6.82, 32.73], [-1.1, -7.14, 32.08], [1.04, -6.83, 30.24], [-1.09, -7.15, 29.8], [7.45, -5.87, 40.96], [5.31, -6.19, 40.47], [7.45, -5.87, 38.65], [0.18, -2.35, 38.02], [-1.1, -1.39, 36.93], [4.46, -7.47, 36.25], [-1.1, -1.39, 34.48], [1.04, -1.07, 33.79], [0.18, -2.35, 32.73], [-1.95, -2.67, 32.07], [0.18, -2.35, 30.19], [-1.96, -2.66, 29.81], [1.47, -9.07, 40.96], [-0.67, -9.39, 40.47], [1.47, -9.07, 38.65], [-5.8, -5.55, 38.02], [0.61, -10.34, 36.93], [6.17, -4.91, 36.25], [0.61, -10.35, 34.48], [-4.95, -4.27, 33.79], [-5.8, -5.55, 32.73], [7.46, -5.88, 32.07], [-5.8, -5.55, 30.25], [7.45, -5.86, 29.8], [3.18, -6.51, 40.96], [1.04, -6.83, 40.47], [3.18, -6.51, 38.65], [3.6, -8.75, 38.02], [2.32, -7.79, 36.93], [0.18, -8.11, 36.25], [2.32, -7.79, 34.48], [4.46, -7.47, 33.79], [3.61, -8.75, 32.73], [1.47, -9.07, 32.08], [3.59, -8.73, 30.23], [1.46, -9.07, 29.81], [2.32, -2.03, 40.96], [0.18, -2.35, 40.47], [2.32, -2.03, 38.65], [2.75, -4.27, 38.02], [1.47, -3.31, 36.93], [-0.67, -3.63, 36.25], [1.47, -3.31, 34.48], [3.6, -2.98, 33.79], [2.75, -4.27, 32.73], [0.61, -4.58, 32.07], [2.75, -4.27, 30.27], [0.61, -4.59, 29.8], [-3.67, -5.23, 40.96], [-5.8, -5.55, 40.47], [-3.66, -5.23, 38.65], [-3.24, -7.47, 38.02], [-4.52, -6.51, 36.93], [1.04, -1.07, 36.25], [-4.52, -6.5, 34.48], [-2.38, -6.19, 33.79], [-3.24, -7.47, 32.73], [2.32, -2.02, 32.07], [-3.23, -7.47, 30.22], [2.33, -2.03, 29.8], [-1.96, -2.67, 40.96], [3.6, -8.75, 40.47], [-1.95, -2.67, 38.65], [-1.53, -4.91, 38.02], [-2.81, -3.95, 36.93], [-4.95, -4.27, 36.25], [-2.81, -3.95, 34.48], [-0.67, -3.62, 33.79], [-1.53, -4.9, 32.73], [-3.67, -5.23, 32.07], [-1.52, -4.91, 30.26], [-3.66, -5.23, 29.8]], "largest_force_eV_per_A": 0.068}, "notes_on_the_results": {"warnings": ["The calculated cell of CsS differs in shape from its measured one by over 5%, so the fit and the strains may not be the real crystal's."]}, "run_times": ["structure search with the learned potential PET-MAD and D3 (156 atoms): 228 s on 16 vCPUs (AMD EPYC).", "r²SCAN+rVV10 potentials and edges of a bulk crystal in our DFT code (4 atoms): 5 s on 16 vCPUs (AMD EPYC).", "HSE06 band edges of a bulk crystal in our DFT code (4 atoms): 7 s on 16 vCPUs (AMD EPYC).", "r²SCAN+rVV10 relaxation of a slab in our DFT code, 3 runs (48 to 156 atoms): 18 to 469 s each on 16 vCPUs (AMD EPYC, Intel Xeon).", "r²SCAN+rVV10 single point of a slab in our DFT code (156 atoms): 169 s on 60 vCPUs (AMD EPYC).", "r²SCAN+rVV10 single point of a slab in our DFT code, 2 runs (48 to 108 atoms): 48 to 253 s each on 16 vCPUs (AMD EPYC, Intel Xeon)."]}